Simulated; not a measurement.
{"formula": "MgMoO4·H2O", "space_group": "P-1", "property": "point defect", "of": {"defect": "interstitial Mg"}, "method": {"name": "r²SCAN supercell at one k-point, searched from several starting structures in PBEsol, corrected for its size, and set against HSE06's band edges", "program": "VASP 6.6.1, with our DFT code for the band edges and the permittivity, and pydefect 0.10.1 for the correction"}, "notes": ["Charges from +2 to −2 were calculated, in a supercell of 90 atoms whose images lie 9.8 Å apart. There, at one mean-value k-point, away from Γ, VASP relaxed 13 defect structures with PBEsol, and then, with r²SCAN, the best at each charge that the defect held. A relaxation stops, often at its first step in the second functional, once it is predicted to gain under 4 meV more in the first or 8 meV in the second, and that gain is counted. One that runs out of steps may have up to 50 meV left. The size correction (after Kumagai and Oba) uses a static permittivity of 5.4 to 7.4 by axis.", "Each charge's spin was chosen at a k-point that splits degenerate levels, and in PBEsol unless another came close there, so a higher one may be the true one. Only its likeliest places were calculated, so a lower one may have been missed. Only the nearest neighbours are listed, so longer bonds may be left out. In such a compound of Mo, HSE06's gap may be too wide as well as too narrow, and the levels' depths err with it. The edges' error also passes into the formation energies of charged states, and of those with a shallow or localised carrier.", "The remaining notes are on the crystal's structure and ground state.", "In a wide-gap oxide of Ti, V, Nb, Ta, Mo or W, the gap in r²SCAN is typically 0 to 15% below the measured edge of absorption, by our tests."], "caution": "Some of these results are doubtful; see the notes after them.", "structure": {"cell": {"a": 5.656, "b": 5.832, "c": 6.889, "alpha": 100.8, "beta": 95.12, "gamma": 106.34}, "sites": [["Mg", "2i", 0.1405, 0.2092, 0.1937], ["Mo", "2i", 0.2449, 0.3787, 0.7489], ["O", "2i", 0.1202, 0.1386, 0.8758], ["O", "2i", 0.1428, 0.2687, 0.4944], ["O", "2i", 0.1425, 0.6342, 0.8303], ["O", "2i", 0.4085, 0.0295, 0.2173], ["O", "2i", 0.4243, 0.5292, 0.2066], ["H", "2i", 0.3691, 0.8525, 0.1895], ["H", "2i", 0.424, 0.9057, 0.8126]], "relaxed_in": "r²SCAN", "starting_structure": "a measured one from the Crystallography Open Database"}, "values": {"host_band_gap_eV": 5.69, "stable_charges": [2, 1, 0], "further_charges_may_be_stable": true, "transition_levels": [{"charges": "+2/+1", "above_valence_band_eV": 4.04, "below_conduction_band_eV": 1.65}, {"charges": "+1/0", "above_valence_band_eV": 4.75, "below_conduction_band_eV": 0.94}], "formation_energy_with_fermi_level_at_valence_band_top_eV": {"+2": -4.1, "+1": -0.06, "0": 4.69}, "formation_energy_with_fermi_level_in_mid_gap_eV": 1.59, "growth_for_these_energies": {"favours_the_defect": "most", "chemical_potentials_from_elements_at_0_K_eV": {"Mg": -4.54}, "in_equilibrium_with": ["H₂ gas at 1000 K and 1 bar", "solid Mg₃Mo₂O₈(OH)₂ (structure by analogy)"]}, "opposite_growth": {"chemical_potentials_from_elements_at_0_K_eV": {"Mg": -5.66}, "in_equilibrium_with": ["O₂ gas at 1000 K and 1 bar", "solid MoO₃ from the Materials Project", "solid MoO₃·2H₂O from the Materials Project"], "adds_to_formation_energy_eV": 1.12}, "unpaired_electrons": {"+2": 0, "+1": 1, "0": 2}, "capture_of_a_carrier": {"charge_before": 1, "captures": "hole", "zero_phonon_line_eV": 4.04, "relaxation_energy_eV": 1.03, "mean_phonon_energy_meV": 89, "huang_rhys_factor": 11.6, "classical_barrier_to_nonradiative_capture_eV": 2.21, "emission_peak_if_radiative_eV": 3.01, "emission_width_at_300_K_eV": 0.73}}, "ground_state": {"method": "r²SCAN", "program": "our DFT code", "energy_above_hull_meV_per_atom": 0, "magnetic_order": "none"}, "notes_on_the_results": {"notes": ["Aligned by the mean electrostatic potential, HSE06's valence-band top lies 0.74 eV below r²SCAN's, and its conduction-band bottom 0.38 eV above r²SCAN's, whose gap is 4.57 eV with the supercell's settings. Unless it is said below, a deep level stays put while those edges move, so its depth changes by that edge's shift.", "It isn't clear whether one of its orbitals shifts with a band edge from r²SCAN to HSE06, which leaves its acceptor level (between 5.31 and 5.69 eV above the valence-band top) unsettled.", "At a charge of +2, it has 5 O at 2.08 to 2.17 Å, and one H atom has moved 0.9 Å away from it. At a charge of +1, with one unpaired electron and 76% of the atoms' spin on one Mo, it has 5 O at 2.01 to 2.23 Å, and one H atom has moved 0.9 Å away from it. At a charge of 0, with two unpaired electrons and 84% of the atoms' spin on two Mo, it has 5 O at 1.96 to 2.27 Å and 1 H at 2.31 Å. At a charge of −1, with three unpaired electrons and 78% of the atoms' spin on three Mo, it has 5 O at 1.99 to 2.34 Å and 1 H at 2.32 Å.", "From its element at 0 K, whatever else that would form, it costs 4.54 eV less.", "At a charge of +1 the defect can capture a hole from the valence-band top, which frees 4.04 eV. The atoms then move, by 2.1 amu^½ Å in mass-weighted distance, and give 1.03 eV to phonons, so the emission peaks at 3.01 eV. Of that relaxation, 0.33 eV is the correction for the cell's size, mostly for the ions' polarisation beyond it. The motion and its forces are only those within the cell. By the forces that set off that motion, the phonons' mean energy is 89 meV, and so the Huang–Rhys factor is 12. That makes the band 0.71 eV wide at half its height in the cold, and 0.73 eV at 300 K. The two states' parabolas cross 2.2 eV up, which is the classical barrier to capture without light. Any error in HSE06's gap passes into these energies. Stiff modes rule the phonons' mean energy, so the Huang–Rhys factor is a lower bound. The hole is taken from its band's edge, though by this method it first traps itself in this crystal, by 0.91 eV, which would lower the zero-phonon line by as much. In our tests in GaN, this method's emission peaks were 0.15 to 0.9 eV too low.", "At a charge of −1 the defect has more electrons than its kind usually holds. The extra electrons may be trapped on the host's atoms beside it, and no run shows whether they would be lower if trapped far away.", "At a charge of −1, but for the move of the conduction-band bottom to HSE06's, electrons are bound hardly more deeply than in the perfect crystal, if at all, and may lie on the host. So that charge isn't counted. Whether a charge more negative than 0 is stable isn't known, since that turns on an energy that this method can't give.", "These numbers aren't settled, and are only for information. With the Fermi level at the valence-band top, the formation energy came out at 10.00 eV at a charge of −1 and 17.36 eV at −2. Counted from the valence-band top, the runs put the level (0/−1) at 5.31 eV.", "H₂ and O₂ are taken as no richer than at 1000 K and 1 bar, and all else is at 0 K. With the Fermi level less than 2.05 eV above the valence-band top its energy is below zero, so it would form until it had pushed the Fermi level back."], "on_the_method": {"known_error": "This sort of defect wasn't checked systematically, but donors' levels deeper than 0.1 eV were 0.4 eV from measured ones on average, and anion vacancies' 0.6 eV; formation energies were 0.5 eV off for Schottky and Frenkel pairs, nearly all in halides, and a like calculation of neutral oxygen vacancies was 0.8 eV off."}}, "run_times": {"this_property": ["Our DFT code, r²SCAN single point (18 atoms, 48 k-points): 9 s on 4 vCPUs (AMD EPYC).", "Our DFT code, HSE06 single point with band energies (18 atoms, 30 k-points, bands at 4 k-points): 66 s on 16 vCPUs (AMD EPYC).", "Our DFT code, r²SCAN single point with band energies (18 atoms, 100 k-points, bands at 4 k-points): 9 s on 16 vCPUs (AMD EPYC).", "Our DFT code, r²SCAN DFPT Γ-point phonons, permittivity and Born charges with their ground state (18 atoms, 48 k-points, further k-points of its own for the field's response): 34 s on 16 vCPUs (AMD EPYC).", "pydefect, finite-size charge corrections, 16 runs: 2 to 3 s each on 4 vCPUs, summing to 37 s.", "Its runs, timed or not, include those on the perfect crystal, and any on an element, but not those behind its hull of competing phases."]}}